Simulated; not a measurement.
{"formula": "HgGaBr", "space_group": "P3m1", "property": "Bader charges", "method": {"name": "r²SCAN+rVV10, with Bader's analysis of the density", "program": "our DFT code", "known_error": "In our tests on over 100 crystals, our DFT code's and VASP's mean charges of an element differed by 0.01 e in the median, and by about 0.3 e at most, in perchlorates, where our DFT code's match a calculation with all the electrons."}, "notes": ["A Bader charge is not an oxidation state: in a salt it's usually smaller, and in an alloy it also counts how the atoms share the space.", "Our own script averages the atoms' charges, and gives any maximum of the density on a bond between two like atoms of a non-metal or metalloid to those atoms.", "Electrons between the atoms, as in an electride, count as an atom's unless the density has a maximum there.", "The values leave out spin–orbit coupling."], "caution": "The crystal's structure or ground state is in some doubt; see the notes after the results.", "values": {"mean_charges_e": {"Hg": -0.02, "Ga": 0.62, "Br": -0.59}, "mean_basin_volumes_Å3": {"Hg": 31.6, "Ga": 20.1, "Br": 33.1}}, "structure": {"cell": {"a": 4.327, "c": 5.238}, "sites": [["Hg", "1a", 0, 0, 0], ["Ga", "1b", "1/3", "2/3", 0.2795], ["Br", "1c", "2/3", "1/3", 0.5667]], "relaxed_in": "r²SCAN+rVV10", "starting_structure": "a calculated one from the Alexandria database"}, "ground_state": {"method": "r²SCAN+rVV10", "program": "our DFT code", "energy_above_hull_meV_per_atom": 139, "magnetic_order": "none"}, "notes_on_the_results": {"notes": ["The remaining notes are on the crystal's structure and ground state.", "The ground state's bands, in r²SCAN+rVV10, touch or overlap only slightly, and that functional can close a real gap."]}, "run_times": {"this_property": ["Our DFT code, r²SCAN+rVV10 single point with Bader charges (3 atoms, 2,925 k-points): 46 s on 4 vCPUs (Intel Xeon)."]}}